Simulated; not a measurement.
{"formula": "Ba3Ce2(CO3)5F2", "space_group": "C2/m", "property": "surface energy and band edges", "of": {"face": "(0 0 1)", "terminations": ["2 O, with BaC at 0.16 Å beneath it as cut", "F, with Ba at 0.20 Å beneath it as cut"]}, "method": {"name": "r²SCAN+U (U = 1 eV on Ce) on a slab, with HSE06 for the band edges that are marked so", "program": "dft", "known_error": "Magnets with a gap are untested, and on ten faces of other crystals ionisation energies were on average 0.8 eV too low in r²SCAN and 0.4 eV off in HSE06, and up to 1.7 and 1.1 too low. No slab in those tests had a U."}, "notes": ["The slab was started in the crystal's magnetic order, and no other was tried at the face.", "The band edges are the crystal's own, and leave out the face's states in the gap, which either side may hold.", "The moments are sizes, for each element's outermost atoms, however deep those lie. Each is within a sphere whose radius is about 0.4 of its atom's shortest bond, so a change in that bond at the face changes the value by that alone.", "The cut breaks 12.9 Ba–O (2.77 to 2.91 Å), 3.7 Ba–F (2.72 to 2.94 Å) and 1.8 Ce–F (2.37 Å) bonds per nm², for the two new faces together.", "The slab's two sides differ, so its energy and stress are their means, and any pair of numbers is in the order of the terminations.", "The slab is bare and stoichiometric. A learned potential (PET-OMat) chose its cut and starting positions, from which r²SCAN+U relaxed it, with its middle held. A reconstruction may have been missed.", "The remaining notes are on the crystal's structure and ground state.", "In our tests on UO₂, CeO₂ and CeF₃, the gap in r²SCAN+U was about 1 to 3 eV too narrow (against the measured gaps in Chen and Kaltsoyannis, J. Phys. Chem. C 126, 11426, 2022; Lukens et al., Chemical Science, 2023; and Itoh et al., Journal of Luminescence, 2009).", "r²SCAN+U can choose the wrong magnetic order, or give one to a crystal that really has none."], "caution": "Some of these results are doubtful; see the notes after them.", "structure": {"cell": {"a": 21.415, "b": 5.088, "c": 13.222, "beta": 94.74}, "sites": [["Ba", "2a", 0, 0, 0], ["Ba", "2d", 0, 0.5, 0.5], ["Ba", "4i", 0.1858, 0, 0.5952], ["Ba", "4i", 0.3076, 0, 0.8992], ["Ce", "4i", 0.1004, 0, 0.3148], ["Ce", "4i", 0.395, 0, 0.2116], ["C", "4i", 0.0411, 0, 0.7006], ["C", "4i", 0.15, 0, 0.9601], ["C", "4i", 0.2543, 0, 0.2243], ["C", "4i", 0.3392, 0, 0.598], ["C", "4i", 0.4516, 0, 0.8535], ["O", "4i", 0.0992, 0, 0.7344], ["O", "4i", 0.1943, 0, 0.2196], ["O", "4i", 0.2055, 0, 0.0032], ["O", "4i", 0.3976, 0, 0.6319], ["O", "4i", 0.4904, 0, 0.1139], ["O", "8j", 0.0121, 0.2188, 0.6869], ["O", "8j", 0.0781, 0.2809, 0.1593], ["O", "8j", 0.1208, 0.2186, 0.9413], ["O", "8j", 0.1893, 0.2799, 0.4158], ["O", "8j", 0.2149, 0.2829, 0.7757], ["F", "4i", 0.0727, 0, 0.4846], ["F", "4i", 0.3754, 0, 0.3876]], "relaxed_in": "r²SCAN+U (U = 1 eV on Ce)", "starting_structure": "a calculated one from the Materials Project", "slab": {"atoms": 108, "thickness_A": 26.4, "surface_cell": {"a": 5.09, "b": 11.01, "gamma": 103.4}}}, "values": {"mean_surface_energy_J_per_m2": 0.55, "ionisation_energy_eV": [3.55, 3.33], "electron_affinity_eV": [1.56, 1.34], "ionisation_energy_hse06_eV": [4.87, 4.66], "electron_affinity_hse06_eV": [0.15, -0.05], "filled_surface_states_above_valence_top_eV": 0.14, "empty_surface_states_below_conduction_bottom_eV": 0.21, "mean_tensile_surface_stress_averaged_over_directions_N_per_m": 0.6, "outer_atoms_move_out_from_slab_middle_A": [{"O": -0.09}, {"F": -0.14}], "moment_within_spheres_of_topmost_atoms_μB": [{"Ce": 0.95}, {"Ce": 0.94}], "their_moment_within_spheres_in_the_crystal_μB": [{"Ce": 0.94}, {"Ce": 0.94}]}, "ground_state": {"method": "r²SCAN+U", "program": "dft", "energy_above_hull_meV_per_atom": 1, "magnetic_order": "ferromagnetic", "kind_of_order_is_decided_in_this_method": false}, "notes_on_the_results": {"notes": ["In HSE06 the crystal and the slab may have their open shells in different states, so its band edges are less sure.", "In the slab's middle, the orbitals that have a U started from the crystal's own filling. Near its faces they went on from a thinner slab's, which had started from that too. The free atoms were slightly shaken. Some or all of the outer Ce ions ended in another filling than the crystal's. The outer ions' other fillings weren't searched, and one may lie lower.", "The remaining notes are on the crystal's structure and ground state.", "The magnetic order is undecided, since the lowest states are too close to rank with confidence."]}, "run_times": {"this_property": ["The learned potential PET-OMat, first guess at the structure, which DFT may not use (54 atoms): 16 s on 4 vCPUs (Intel Xeon).", "The learned potential PET-OMat, screening and relaxations of candidate slabs, 5 runs: from 7 s (at most 96 atoms) to 20 min (at most 200 atoms, 10 faces) on 16 vCPUs (AMD EPYC), summing to 31 min.", "r²SCAN+U single point (108 atoms, 8 k-points, spin-polarised, cell with vacuum): 24 min on 32 vCPUs (Intel Xeon).", "r²SCAN+U single point, 4 runs (spin-polarised): from 73 s (54 atoms, 8 k-points, cell with vacuum) to 16 min (108 atoms, 8 k-points, cell with vacuum) on 16 vCPUs, summing to 25 min.", "r²SCAN+U relaxation in a fixed cell, 3 runs (spin-polarised): from 9.3 min (54 atoms, 16 k-points, 7 steps) to 2.4 h (108 atoms, 8 k-points, cell with vacuum, 12 steps) on 16 vCPUs, summing to 3.0 h.", "r²SCAN+U single point with band energies (108 atoms, 8 k-points, bands at 22 k-points, spin-polarised, cell with vacuum): 23 min on 32 vCPUs (Intel Xeon).", "r²SCAN+U single point with band energies (54 atoms, 10 k-points, bands at 1 k-point, spin-polarised): 52 s on 16 vCPUs (AMD EPYC).", "HSE06 single point with band energies (54 atoms, 10 k-points, bands at 3 k-points, spin-polarised): 47 min on 32 vCPUs (Intel Xeon).", "HSE06 single point (54 atoms, 6 k-points, spin-polarised, cell with vacuum): 4.3 h on 16 vCPUs (Intel Xeon).", "r²SCAN+U single point, with its SCF unconverged, 6 runs (spin-polarised, cell with vacuum): from 72 min to 4.4 h (both of those: 162 atoms, 8 k-points) on 32 vCPUs, summing to 18 h.", "r²SCAN+U single point, out of memory, 3 runs (spin-polarised, cell with vacuum): from 14 s (216 atoms, 4 k-points) to 19 s (162 atoms, 8 k-points) on 32 vCPUs (Intel Xeon), summing to 48 s.", "Together these used 752 vCPU-hours.", "These runs were for 4 cuts of its faces together."]}}